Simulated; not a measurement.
{"formula": "Ag6Sn", "space_group": "R-3m", "property": "orbital make-up of the electronic states", "method": {"name": "r²SCAN, with Löwdin's projections of the states", "program": "our DFT code", "known_error": "In our tests on 61 crystals, our DFT code and VASP agreed within 0.05 eV on a centre and 1 point on a share nine times in ten, but another choice of orbitals often changes a share by 10 to 60% of itself, and typically moves a centre by 0.1 eV, or by 0.3 for an early metal's d and 0.7 for a metal's p."}, "notes": ["Our DFT code projects the states on free atoms' orbitals, made orthogonal by Löwdin's method, and our own script averages over energy, so counts and shares are approximate.", "A shell's centre is the mean energy of the middle 80% of its filled states, over all its element's atoms, and its marks are the means around their 10% and 90% points. Its count includes its share of the bonds, so a formally empty shell has one too.", "Energies are from the Fermi level, and states are counted down to −12 eV, or −17 for Sn 5s and Sn 5p. A shell may have gaps between its marks, so its centre is a mean and needn't be a level. Weight in a distant band can pull a mark far out, and the centre too.", "Densities of states are of both spins, and are converged to about 5%, except beside narrow peaks and in dips. Those at the Fermi level are averaged over about 0.1 eV, so beside a steep edge they take in its tail.", "These states are calculated without spin–orbit coupling, which would split Sn 5p.", "The remaining notes are on the crystal's structure and ground state.", "r²SCAN puts grey tin, the reference for Sn, about 0.1 eV per atom too far below white tin, the metal (against the real difference in Mehl et al., arXiv:2010.07168). So a metal's formation energy can be about 0.1 eV too high for each Sn atom, as our fit to measured intermetallics also finds, with a wide scatter. That changes its energy above the hull only where elemental Sn is a competing phase."], "caution": "Some of these results are doubtful; see the notes after them.", "values": {"filled_shells": {"Ag 4d": {"electrons_per_atom": 9.9, "centre_eV": -4.88, "lower_mark_eV": -6.1, "upper_mark_eV": -3.7}, "Sn 5s": {"electrons_per_atom": 1.7, "centre_eV": -7.55, "lower_mark_eV": -9.5, "upper_mark_eV": -1.7}, "Sn 5p": {"electrons_per_atom": 3.3, "centre_eV": -3.27, "lower_mark_eV": -6.4, "upper_mark_eV": -0.5}}, "states_at_the_fermi_level_per_eV_per_atom": 0.25, "mean_states_per_eV_per_atom_in_ranges_from_the_fermi_level": {"−1.5 to 0 eV": 0.29, "−0.3 to 0 eV": 0.27, "0 to 0.3 eV": 0.25, "0 to 1.5 eV": 0.22}, "shares_at_the_fermi_level_percent": {"Sn 5p": 32, "Ag 4d": 14, "Sn 5s": 4, "the rest": 49}, "states_at_the_fermi_level_per_eV_per_atom_of_its_element": {"Ag 4d": 0.043, "Sn 5s": 0.073, "Sn 5p": 0.57}}, "structure": {"cell": {"a": 4.687, "c": 20.115}, "sites": [["Ag", "6c", 0, 0, 0.1443], ["Ag", "6c", 0, 0, 0.285], ["Ag", "6c", 0, 0, 0.4308], ["Sn", "3a", 0, 0, 0]], "relaxed_in": "r²SCAN", "starting_structure": "a calculated one from the Alexandria database"}, "ground_state": {"method": "r²SCAN", "program": "our DFT code", "energy_above_hull_meV_per_atom": 37, "magnetic_order": "none"}, "notes_on_the_results": {"notes": ["Within 1.5 eV of the Fermi level the density of states, per eV and atom and averaged over about 0.1 eV, is highest (0.32) at −1.35 eV. Within 1.5 eV of the Fermi level it is lowest (0.21) at +0.95 eV.", "The rest of the states lies in shells that aren't named, such as most elements' outer s, or in no orbital, as between the atoms. At the Fermi level it is so large that the named shells are a poor description. Most metals' empty p shells aren't projected on, so their neighbours' counts and shares take in part of that weight."]}, "run_times": {"this_property": ["Our DFT code, r²SCAN single point with density of states (7 atoms, 9×9×9 k-mesh, 17×17×17 k-mesh for the density of states): 34 s on 16 vCPUs (Intel Xeon)."]}}